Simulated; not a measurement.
{"formula": "PbBiO2Cl", "space_group": "Cmcm", "property": "relaxed structure and ground state", "method": {"name": "PBE", "program": "VASP 6.6.1", "in_general": "The crystal is relaxed with density functional theory in VASP, a plane-wave PAW code, using PBE, a GGA functional, with spin. DFT starts from a learned potential's guess (PET-MAD or PET-OMat) where that lies near the starting structure, and from the starting structure too where the guess goes far. A few collinear magnetic orders are tried wherever a moment survives, and the relaxation keeps the starting symmetry unless such an order lowers it. All this is at 0 K, for perfectly ordered crystals, without zero-point energy, spin–orbit coupling, a Hubbard U or long-range dispersion forces. VASP gives the energies, forces and stresses, and our own optimiser moves the atoms and the cell, with the stress corrected for the finite cutoff.", "caveats": ["Spin–orbit coupling, which is left out, may narrow this gap. In our tests on 266 insulators with bismuth, pooled over methods from PBE and r²SCAN to hybrids and G₀W₀, it took 0.45 eV off the gap in the median, and up to 1.7."]}, "structure": {"cell": {"a": 5.718, "b": 12.726, "c": 5.658}, "sites": [["Pb", "4c", 0, 0.1062, 0.25], ["Bi", "4c", 0, 0.4129, 0.25], ["O", "8e", 0.263, 0, 0], ["Cl", "4c", 0, 0.7558, 0.25]], "relaxed_in": "PBE", "starting_structure": "a measured one from the Crystallography Open Database", "before_relaxation": {"space_group": "Cmcm", "cell": {"a": 5.627, "b": 12.425, "c": 5.575}, "sites": [["Pb", "4c", 0, 0.115, 0.25], ["Bi", "4c", 0, 0.41, 0.25], ["O", "8e", 0.25, 0, 0], ["Cl", "4c", 0, 0.75, 0.25]]}}, "values": {"volume_Å3_per_atom": 20.59, "density_g_per_cm3": 7.8, "formation_energy_eV_per_atom": -1.267, "band_gap_eV": 2.13, "least_direct_gap_eV": 2.17, "magnetic_order": "none"}, "measured": ["Measured at an unlisted temperature: a = 5.627 Å, b = 12.425 Å and c = 5.575 Å (Arkiv for Mineralogi och Geologi 2, 565, 1960; COD 9012425). The relaxed volume is 5.6% larger. In the measured cell, the relaxed fractional coordinates put every atom within 0.11 Å of its measured place."], "notes_on_the_results": {"notes": ["Relaxed PbBiO₂Cl: space group Cmcm, 10 atoms in the primitive cell, 20.59 Å³ per atom, 7.80 g/cm³", "Neighbours: Pb has 4 O at 2.47 Å and 4 Cl (2 at 3.33 and 2 at 3.43 Å). Bi has 4 O at 2.25 Å [BiO₄, all to one side, with angles of 74, 78 and 121°]. O has 2 Bi at 2.25 Å and 2 Pb at 2.47 Å. Cl has 4 Pb (2 at 3.33 and 2 at 3.43 Å). The shortest Bi–Bi distance is 3.59 Å, Pb–Bi 3.77 Å and Pb–Pb 3.91 Å.", "Formation energy: −1.267 eV per atom, from fcc Pb (space group Fm-3m), rhombohedral Bi (space group R-3m), O₂ molecules and Cl₂ molecules.", "Magnetism: no moments survive from a start with parallel spins.", "Band gap (PBE): 2.13 eV, indirect, from a point near k = (0.58, 0, 0.42) to Γ. The least direct gap is 2.17 eV, at Γ. Spin–orbit coupling, which is left out, may narrow this gap. In our tests on 266 insulators with bismuth, pooled over methods from PBE and r²SCAN to hybrids and G₀W₀, it took 0.45 eV off the gap in the median, and up to 1.7. Here k is in the reciprocal axes of the conventional cell."]}, "run_times": {"this_calculation": ["VASP, PBE single point (10 atoms, 36 k-points, spin-polarised, light settings): 52 s on 16 vCPUs (Intel Xeon).", "The learned potential PET-OMat, finite-difference Hessian to precondition DFT's relaxation, 2 runs (10 atoms): 8 to 9 s each on 4 vCPUs (AMD EPYC).", "VASP, PBE relaxation, 2 runs (10 atoms): 1.7 min (36 k-points, 4 steps) and 2.1 min (120 k-points, 3 steps) on 16 vCPUs (Intel Xeon).", "VASP, PBE single point with band energies (10 atoms, 48 k-points, bands at 97 k-points): 2.6 min on 16 vCPUs (AMD EPYC).", "Together these used 2.0 vCPU-hours."]}}